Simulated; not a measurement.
{"formula": "LaVN3", "space_group": "P1", "property": "Bader charges", "method": {"name": "r²SCAN, with Bader's analysis of the density", "program": "our DFT code", "known_error": "In our tests on over 100 crystals, our DFT code's and VASP's mean charges of an element differed by 0.01 e in the median, and by about 0.3 e at most, in perchlorates, where our DFT code's match a calculation with all the electrons."}, "notes": ["Sites are numbered by element in the order of the structure's list, and are given only where an element's atoms differ by 0.05 e or more.", "A Bader charge is not an oxidation state: in a salt it's usually smaller, and in an alloy it also counts how the atoms share the space.", "Our own script averages the atoms' charges, and gives any maximum of the density on a bond between two like atoms of a non-metal or metalloid to those atoms."], "values": {"mean_charges_e": {"La": 1.97, "V": 1.93, "N": -1.3}, "charges_of_unlike_sites_e": {"V1": 1.97, "V2": 1.89, "N1": -1.39, "N2": -1.02, "N3": -0.96, "N4": -1.46, "N5": -1.49, "N6": -1.47}, "mean_basin_volumes_Å3": {"La": 18.2, "V": 7.6, "N": 12.9}}, "structure": {"cell": {"a": 3.616, "b": 5.977, "c": 6.25, "alpha": 106.29, "beta": 96, "gamma": 91}, "sites": [["La", "1a", 0, 0, 0], ["La", "1a", 0.0647, 0.5448, 0.4575], ["V", "1a", 0.5254, 0.5002, 0.9764], ["V", "1a", 0.5897, 0.0312, 0.479], ["N", "1a", -0.0029, 0.4365, 0.036], ["N", "1a", 0.1209, 0.048, 0.6126], ["N", "1a", 0.4158, 0.1611, 0.7761], ["N", "1a", 0.5198, 0.6774, 0.8028], ["N", "1a", 0.5505, 0.7415, 0.2881], ["N", "1a", 0.5533, 0.2165, 0.3125]], "relaxed_in": "r²SCAN", "starting_structure": "a calculated one from the Materials Project"}, "ground_state": {"method": "r²SCAN", "program": "our DFT code", "energy_above_hull_meV_per_atom": 52, "magnetic_order": "none"}, "notes_on_the_results": {"notes": ["The remaining notes are on the crystal's structure and ground state.", "At its size, the gap in r²SCAN is typically 20 to 40% too narrow, by our tests, and can be under half the real one."]}, "run_times": {"this_property": ["Our DFT code, r²SCAN single point with Bader charges (10 atoms, 300 k-points): 21 s on 16 vCPUs (AMD EPYC)."]}}